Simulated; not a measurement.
{"film": "amorphous In–Zn oxide (In:Zn = 2:1)", "defect": "one added H", "method": "Plane-wave PAW DFT in VASP 6.6.1, with the potentials In_d, Ga_d_GW, Zn, O and H, at 450 eV, in a periodic amorphous cell of about 72 metal atoms, made self-consistent at the one k-point (¼, ¼, ¼). Each run begins with a rough one in PBEsol, which in a charged cell gives a BRMIX warning, as it starts from neutral atoms. Every run is a single point at a structure that r²SCAN relaxed in our DFT code, in a cell that a learned potential had quenched. A defect's structure is a minimum from a search about one site. It needn't be the lowest there, nor its charge the stable one. The cell has one defect for about 100 O, and a uniform background cancels any charge. Its O are matched to the perfect film's by the least movement, which also names any vacant site, and a distance from the defect is from the nearest of that site and its H. r²SCAN and LAK are meta-GGAs, and HSE06 is a screened hybrid. A shift is a core electron's binding energy, as XPS sees it, less its element's mean in the perfect cell. An initial-state shift has no hole, and is that of the depth of r²SCAN's 1s level, for the metals too. A shift with the hole comes from the cost in total energy of taking an electron from one atom's O 1s, In 3d, Ga 2p or Zn 2p shell and out of the cell, while the valence electrons relax, without spin, and the atoms and the other core electrons are held. That cost less the 1s level's depth is set against its mean over eight O, or two atoms of that metal, drawn at random from the perfect cell, and the difference is added to the initial-state shift. A defect's cell is aligned with the perfect one on the levels of the half of the atoms that lie furthest from the defect. The atoms described are any hydroxyl's O, the nearest metal to any H on metal and, where electrons are trapped, the nearby metal or pair of metals whose spheres gain most s electrons in r²SCAN. Beside an H, those must also match the metals that hold the electrons in our DFT code. If that leaves no O or no metal, the most changed one is added, which is that within 4 Å whose 1s level the defect moves most, up or down. In, Ga and Zn count as bonded to O within 2.65, 2.35 and 2.5 Å, and to H within 2.45, 2.2 and 2.25, and H to O within 1.3.", "film's_making": "The film is modelled by 8 cubic, periodic and stoichiometric cells of 168 atoms, with no surface and no hydrogen of their own. A learned potential cooled each from a melt, at 30 K/ps from 1,900 to 700 K, at no pressure. Most compositions were cooled more slowly, but those like this one then tend to crystallise. r²SCAN relaxed the cells to zero pressure, though a cube keeps a shear stress of about 1 GPa, and aged them: it put a vacancy (neutral, and +2) or a proton at each O, or a hydride beside each metal atom, relaxed, undid that and relaxed again, and kept any form that was over 0.04 eV lower with no O–O or metal–metal bond. A wider search can still find lower ones. A sputtered or ALD film isn't made so, and its structure may differ.", "known_errors": "An initial-state shift can have the wrong sign beside a defect: in our first 450 or so defects, r²SCAN's hole added 0.4 to 1.0 eV at a hydroxyl, and took 0.3 to 1.0 eV from a metal with trapped electrons, 0.2 ± 0.1 from a hydride's metal and 0.1 ± 0.2 from an O beside a vacancy. Beside a charged defect that was alone, with no free carriers, the shifts would be roughly 0.2 eV higher for each positive charge and lower for each negative one, which can be 100% of them, and that isn't added. The few drawn atoms leave the zero of the shifts with a hole unsure by about 0.04 eV, or 8% of a shift of 0.5 eV. In five defects' cells, a cutoff of 600 eV or four k-points moved r²SCAN's shifts by at most 0.01 eV, or 2% of their mean size. Between gases, such shifts were within about 5% of those of PySCF with all electrons, though each metal had only two or three gases. No larger cell was tried, and no second code has repeated a film.", "lab_check": "Against hydroxyls' measured O 1s shifts in eight crystalline hydroxides and oxyhydroxides, r²SCAN's were 14% (0.16 eV) off on average, mostly too small, which passes our bar of 25%. LAK's and HSE06's were 12% off. In amorphous InGaZnO₄, ZnGa₂O₄ and ZnAl₂O₄, seven separations of O 1s from a metal's line, less the same in that metal's own oxide, were 92% (0.23 eV) off in r²SCAN, which misses that bar, though the sources themselves scatter by 0.1 to 0.3 eV. The shifts of metal–metal bonds in GaSe and InSe had the right sign and were 33% too small, but are too few for a test. No shift at a vacancy or a hydride was checked.", "series": "XPS shifts: added H atoms in amorphous In–Zn oxide (In:Zn = 2:1)", "cell": {"name": "cell 2, site 93", "atoms_with_no_defect": "In48 Zn24 O96", "side_Å": 13.0, "film's_density_g/cm³": 6.48}, "charge": "+1", "hydrogen_is": "a hydroxyl", "atoms_within_4_Å_of_the_defect_or_described_below,_by_their_numbers_in_this_cell,_xyz_in_Å": "H 168: 0.00 0.00 0.00; O 90: 0.44 -0.87 -0.19; O 93: -1.26 1.18 0.40; In 45: -1.52 -1.79 -0.34; O 165: 1.01 0.41 2.22; In 17: 2.17 -1.03 1.15; In 47: 0.16 2.38 1.48; O 131: -2.06 -1.27 1.56; In 39: 1.99 1.44 -1.57; O 146: 0.05 1.81 -2.32; O 139: 1.70 2.58 0.14; O 159: -2.07 -0.84 -2.21; In 0: -1.59 2.56 -1.26; In 26: -0.60 -0.80 3.13; In 2: -2.94 0.63 1.55; O 118: 2.18 -0.51 -2.54; O 129: 3.44 0.34 -0.18; O 145: -0.57 -2.97 -1.76; In 24: 1.45 -2.56 -1.99; Zn 60: -1.05 0.68 -3.40; O 160: 1.02 -2.41 2.63; O 100: 2.79 -2.45 -0.39", "atoms": [{"line": "O 1s of atom 90", "is": "a hydroxyl's O", "neighbours_(and_how_many_O_each_metal_has)": "In at 2.17 Å (5 O), In at 2.19 Å (6 O); H at 0.991 Å", "from_the_defect_Å": 0.99, "in_the_perfect_film": "In at 2.04 Å (5 O), In at 2.12 Å (6 O), In at 2.30 Å (6 O), In at 2.42 Å (6 O)", "moved_from_there_Å": 0.59, "initial-state_shift_in_r²SCAN_eV": 0.19, "of_which_the_change_from_the_perfect_film_eV": 0.85, "shift_with_the_hole_eV": {"r²SCAN": 0.94, "LAK": 1.1, "HSE06": 0.94}}, {"line": "In 3d of atom 45", "is": "the most changed metal within 4 Å", "neighbours": "O at 2.05, 2.08, 2.16, 2.17 and 2.28 Å; nearest metal Zn at 3.07 Å", "from_the_defect_Å": 2.37, "in_the_perfect_film": "O at 2.04, 2.08, 2.13, 2.17 and 2.24 Å; nearest metal In at 3.14 Å", "moved_from_there_Å": 0.93, "initial-state_shift_in_r²SCAN_eV": 0.22, "of_which_the_change_from_the_perfect_film_eV": 0.48, "shift_with_the_hole_eV": {"r²SCAN": 0.18, "LAK": 0.18, "HSE06": 0.22}}], "other_atoms_within_4_Å": {"columns": "the atom (and its neighbours), its distance from the defect in Å, its initial-state shift in r²SCAN, and the change in that from the perfect film, in eV", "rows": ["O 93 (In3, was In4) 1.77 -0.44 -0.34", "O 165 (In4) 2.47 -0.06 -0.06", "In 17 (6 O) 2.66 -0.06 0.11", "In 47 (5 O) 2.81 -0.07 -0.02", "O 131 (In3) 2.88 0.03 0.22", "In 39 (5 O, was 6 O) 2.92 -0.16 0.24", "O 146 (In2Zn) 2.94 -0.35 0.12", "O 139 (In2Zn) 3.09 -0.64 0.07", "O 159 (In3Zn) 3.14 0.13 0.04", "In 0 (5 O) 3.27 -0.30 -0.06", "In 26 (6 O) 3.28 0.11 0.10", "In 2 (6 O) 3.38 0.03 -0.02", "O 118 (In4) 3.38 0.07 0.22", "O 129 (In3Zn) 3.46 0.05 0.23", "O 145 (In3Zn) 3.50 -0.03 0.13", "In 24 (5 O, was 6 O) 3.55 -0.05 0.12", "Zn 60 (4 O) 3.62 -0.08 0.13", "O 160 (In4) 3.71 0.29 0.07", "O 100 (In4) 3.73 0.01 0.29"]}, "initial-state_shifts_in_r²SCAN_of_the_cell's_95_O_other_than_a_hydroxyl's": {"mean_change_from_the_perfect_film_of_the_11_within_4_Å_eV": 0.09, "greatest_eV": {"here": 0.81, "at_the_same_sites_in_the_perfect_film": 0.72}, "number_over_+0.8_eV": {"here": 1, "at_the_same_sites_in_the_perfect_film": 0}}, "rough_addition_to_the_shifts_beside_the_defect_if_it_were_alone,_with_no_background_or_free_carriers,_as_a_point_charge_in_the_film's_calculated_static_permittivity_eV": 0.18, "mean_seconds_for_one_hole_on_16_vCPUs,_with_the_last_two_starting_from_r²SCAN's_orbitals": {"the start in PBEsol": 282, "r²SCAN": 602, "LAK": 588, "HSE06": 2420}, "run_times": ["r²SCAN ground state, with core levels and field gradients, in VASP, 2 runs (168 to 169 atoms): 731 to 885 s each on 16 vCPUs (AMD EPYC).", "single points with a core hole in r²SCAN, then LAK, then HSE06, in VASP, 2 runs (169 atoms): 3,096 to 4,690 s each on 16 vCPUs (AMD EPYC, Intel Xeon).", "LAK ground state, with core levels and field gradients, in VASP (169 atoms): 913 s on 16 vCPUs (Intel Xeon).", "HSE06 ground state, with core levels and field gradients, in VASP (169 atoms): 3,523 s on 16 vCPUs (AMD EPYC)."]}